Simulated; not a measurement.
{"formula": "BiTeO4", "space_group": "C2", "property": "spontaneous polarisation and its reversal", "method": {"name": "r²SCAN, by the Berry phase along a path from a relaxed non-polar structure, at 0 K", "program": "The DFT code, with our own scripts for that structure, the path, the branch and the barrier", "known_error": "No measurement tests this route's polarisation, but those of 22 ferroelectric phases were typically 28% from the measured ones in our tests."}, "notes": ["The polarisation by this route is the change from the reference, a non-polar structure halfway to the reversed crystal, on the one branch that the Berry phase follows over 8 points of a path from there to the crystal, which are interpolated and not relaxed. It is the charge that this route carries, and one that moves other atoms, or turns whole molecules, can give another size or the opposite sign.", "The reference was relaxed with its symmetry held, and is given with its own axes, origin and order of sites.", "The reference is the top of the path. Another route could be easier.", "The ideal field comes from the path's steepest slope of the energy against the polarisation, with the whole crystal turning over at once. Real crystals switch at far lower fields, by moving the walls between domains, if they don't break down first.", "Where a cation has a lone pair, as Pb, Bi and Sn can, r²SCAN can greatly overstate the polar distortion, as it did in PbTiO₃ and Sn₂P₂S₆.", "The values leave out spin–orbit coupling.", "The remaining notes are on the crystal's structure and ground state.", "With spin–orbit coupling a gap in r²SCAN is usually too narrow, so it needn't be nearer the real one than the gap without."], "caution": "Some of these results are doubtful; see the notes after them.", "structure": {"cell": {"a": 12.788, "b": 5.608, "c": 10.306, "beta": 114.56}, "sites": [["Bi", "2a", 0, 0, 0], ["Bi", "2b", 0, 0.0673, 0.5], ["Bi", "4c", 0.2251, 0.5085, 0.0986], ["Te", "4c", -0.0006, 0.552, 0.2493], ["Te", "4c", 0.2328, 0.6301, 0.6354], ["O", "4c", 0.0685, 0.767, 0.4058], ["O", "4c", 0.0784, 0.331, 0.9065], ["O", "4c", 0.1003, 0.6675, 0.1662], ["O", "4c", 0.0989, 0.3019, 0.3584], ["O", "4c", 0.1033, 0.7924, 0.874], ["O", "4c", 0.111, 0.4527, 0.6699], ["O", "4c", 0.1833, 0.9416, 0.6541], ["O", "4c", 0.1849, 0.148, 0.1585]], "relaxed_in": "r²SCAN", "starting_structure": "a calculated one from the Alexandria database"}, "values": {"spontaneous_polarisation_μC_per_cm2": null, "switching_barrier_upper_bound_meV_per_atom": 125, "polar_well_depth_upper_bound_meV_per_atom": 125, "ideal_switching_field_upper_bound_MV_per_cm": 77.8, "polarisation_by_this_route_μC_per_cm2": 44.5, "its_components_along_the_axes_μC_per_cm2": {"b": -44.5}, "quanta_between_branches_μC_per_cm2": {"b": 26.7}, "shifts_along_the_polarisation_Å": {"Bi1": 0.63, "Bi2": 0.26, "Bi3": 0.58, "Te1": 0.34, "Te2": -0.1, "O1": 0.49, "O2": 0.23, "O3": -0.31, "O4": 0.39, "O5": 0.34, "O6": -0.56, "O7": -0.38, "O8": -0.2}, "reference_band_gap_eV": 2.22, "reference_energy_above_the_crystal_meV_per_atom": 125, "reference_structure": {"space_group": "C2/m", "cell": {"a": 13.121, "b": 5.495, "c": 10.59, "beta": 113.83}, "sites": [["Bi", "2a", 0, 0, 0], ["Bi", "2c", 0, 0, 0.5], ["Bi", "4i", 0.2308, 0, 0.3545], ["Te", "4i", 0.2512, 0, 0.8583], ["Te", "4i", 0.4981, 0, 0.2684], ["O", "4i", 0.1763, 0, 0.6666], ["O", "4i", 0.4038, 0, 0.357], ["O", "8j", 0.07, 0.2588, 0.8656], ["O", "8j", 0.0978, 0.2593, 0.3899], ["O", "8j", 0.1597, 0.2395, 0.1616]]}}, "ground_state": {"method": "r²SCAN", "program": "dft", "energy_above_hull_meV_per_atom": 0, "magnetic_order": "none"}, "notes_on_the_results": {"notes": ["The polarisation is given as this route's and not as the crystal's, since the route breaks covalent bonds of O and Te, and so doesn't show that a field could reverse the crystal.", "The shifts of the crystal's sites run from the reference to the crystal, and are measured from the mean of the O atoms. The largest shift in any direction is 0.87 Å, of O.", "The path has a gap at every point that was calculated.", "Another reference, in space group C2/m, lies 137 meV per atom above the crystal. Its unrelaxed path's barrier is 144 meV per atom. By that route the polarisation would be 8.9 μC/cm² along +b, since other atoms end in other places, and so more or less charge is carried across the crystal.", "Another reference, in space group C2/m, lies 206 meV per atom above the crystal. Its unrelaxed path's barrier is 276 meV per atom. By that route the polarisation would be 62.4 μC/cm² along +b, since other atoms end in other places, and so more or less charge is carried across the crystal.", "The search went on to far references, which take a large shear, or a shift of over 1.2 Å for some atom or 0.56 Å as a root mean square, but any that DFT was given couldn't be relaxed, or changed too far as it relaxed.", "Of three far references that were found, DFT was given only the nearest two.", "The remaining notes are on the crystal's structure and ground state.", "Without spin–orbit coupling, a wide gap in r²SCAN of an oxide of Bi is typically within about 10% of the measured edge of absorption."]}, "run_times": {"this_property": ["r²SCAN relaxation, 8 runs (24 atoms): from 10 s (32 k-points, 2 steps) to 63 s (45 k-points, 20 steps) on 16 vCPUs (AMD EPYC), summing to 3.2 min.", "r²SCAN single point, 5 runs (24 atoms): from 9 s (98 k-points) to 17 s (75 k-points) on 16 vCPUs (AMD EPYC), summing to 63 s.", "r²SCAN single point with band energies, 7 runs (24 atoms): from 9 s (30 k-points, bands at 24 k-points) to 19 s (72 k-points, bands at 142 k-points) on 16 vCPUs (AMD EPYC), summing to 85 s.", "r²SCAN single point with band energies, 3 runs (24 atoms, 30 k-points, bands at 11 k-points): 9 to 18 s each on 4 vCPUs (AMD EPYC), summing to 39 s.", "r²SCAN single point with Berry-phase polarisation, 28 runs (24 atoms, 5×5×5 k-mesh): 51 to 86 s each on 16 vCPUs (AMD EPYC), summing to 32 min.", "The learned potential PET-OMat, screening of polarisation-switching paths (24 atoms, 3 paths): 31 s on 4 vCPUs (AMD EPYC).", "Together these used 10 vCPU-hours."]}}